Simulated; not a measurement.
{"formula": "MnSbO4", "space_group": "Pbcn", "property": "band gap and magnetic moments under pressure", "method": {"name": "r²SCAN+U (U = 1.7 eV on Mn), from cells of slightly less and more volume with the shape and atoms relaxed, at 0 K", "program": "dft", "known_error": "In our tests of r²SCAN on nine mostly stiff crystals without moments, the gap's dE/d ln V was on average 1.0 eV from the measured one and its dE/dP 7 meV per GPa, though a soft crystal's error per GPa can be many times that, and those tests say nothing of a magnet's slopes."}, "notes": ["The slopes leave out spin–orbit coupling, which can change them.", "The remaining notes are on the crystal's structure and ground state.", "In our tests on oxides, the gap in r²SCAN with a U missed measured ones by 0.5 eV on average, and was about as often too wide as too narrow.", "r²SCAN+U can choose the wrong magnetic order, or give one to a crystal that really has none."], "caution": "Some of these results are doubtful; see the notes after them.", "values": {"gap_slope_with_pressure_meV_per_GPa": 1.0, "gap_slope_with_log_volume_eV": -0.17, "least_direct_gap_slope_with_log_volume_eV": -0.17, "log_moment_slope_with_log_volume": 0.17, "hydrostatic_bulk_modulus_GPa": 168}, "structure": {"cell": {"a": 4.654, "b": 5.591, "c": 10.274}, "sites": [["Mn", "4a", 0, 0, 0], ["Sb", "4c", 0, 0.2957, 0.25], ["O", "8d", 0.1994, 0.2554, 0.0832], ["O", "8d", 0.2349, 0.0278, 0.3293]], "relaxed_in": "r²SCAN+U (U = 1.7 eV on Mn)", "starting_structure": "a calculated one from the Alexandria database"}, "ground_state": {"method": "r²SCAN+U", "program": "dft", "energy_above_hull_meV_per_atom": 11, "band_gap_eV": 0.78, "band_gap_with_spin_orbit_eV": 0.78, "magnetic_order": "ferromagnetic", "kind_of_order_is_decided_in_this_method": false}, "notes_on_the_results": {"notes": ["With 2% less and more volume (steps of 0.02 in ln V), and the shape and atoms relaxed, in the same magnetic order, the pressure changes by +3.52 and −3.19 GPa, which is a bulk modulus of 168 GPa. Each 1% of volume changes a by 0.44%, b by 0.33% and c by 0.22%.", "The r²SCAN+U gap changes by +4 meV when squeezed and by −3 meV when stretched, so dE/d ln V is −0.17 eV and dE/dP is 1.0 meV per GPa.", "The gap stays direct, so the least direct gap has nearly the same slope.", "The integral of the spin density's size, which is 0.70 μB per atom, changes by −0.31% when squeezed and by +0.36% when stretched, so d ln m/d ln V is 0.17. The net moment doesn't change.", "A slope of under 1 eV in the volume is within the method's error, so even its sign is unsure.", "The remaining notes are on the crystal's structure and ground state.", "The crystal lies 11 meV per atom above another structure of this formula, one built by analogy with a form of CrSbO₄, in space group Cmmm.", "The magnetic order is undecided, since the lowest states are too close to rank with confidence.", "The gap depends on the order: in r²SCAN+U and on the same k-points, another state, with opposed spins and no net moment, has a gap that is 0.23 eV wider."]}, "run_times": {"this_property": ["r²SCAN+U relaxation in a fixed cell, 6 runs (24 atoms, 144 k-points, spin-polarised): from 34 s (2 steps) to 69 s (5 steps) on 16 vCPUs (Intel Xeon), summing to 4.8 min.", "r²SCAN+U single point with band energies, 3 runs (24 atoms, 144 k-points, spin-polarised): from 27 s (bands at 37 k-points) to 83 s (bands at 73 k-points) on 16 vCPUs (Intel Xeon), summing to 2.4 min.", "Together these used 1.9 vCPU-hours."]}}